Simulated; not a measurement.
{"material": "amorphous Si₂N₂O", "defect": "As in place of O", "method": "These results are calculated by density functional theory, in the hybrid HSE06 unless a key names another functional. The film is modelled by 6 periodic cells, with no surface, which were chosen from 32 for a low energy, a wide gap and few dangling bonds. First the learned potential PET-MAD-S 1.6 quenched 1 from the melt at about 60 K/ps, with springs to keep hot anions from pairing; learned NEP potentials quenched 5 from the melt at about 4 K/ps and a chosen density, with springs against gas molecules, and the learned PET-MAD-S 1.6 annealed those. r²SCAN then aged each by keeping whichever of over 100 local disturbances lowered it, and r²SCAN+rVV10 relaxed it to zero stress. Plain r²SCAN then relaxed its atoms once more. Each site is a random O atom of a cell. The film only relaxes about the defect, and isn't melted or annealed with it, so an impurity that was there during growth may be bonded otherwise. Our plane-wave PAW DFT code relaxed each charge at fixed volume and spin, first in r²SCAN (500 eV) from distorted starts and from the neighbouring charges' structures, and then in HSE06 (450 eV) from the best of those, at the k-point (¼, ¼, ¼), with Γ too for the band edges. Spin–orbit coupling and zero-point motion are left out. Charged cells have Kumagai and Oba's correction, and vertical levels that of Gake et al., both in our own code, with the film's dielectric constants from perturbation theory in r²SCAN, at Γ in one to three of its cells.", "known_error": "In our tests, mostly on vacancies, H and main-group guests in oxides and nitrides, a site's thermodynamic level in HSE06 moved by 0.05 eV in VASP at the same structures (root mean square), by 0.2 in a cell four times as large, and by 0.2 with 60% more starts, which moved a mean of six sites by 0.1. Most hardly moved, and a few by 1 eV or more. Those starts moved HSE06's vertical levels by 0.4 eV, and formation energies in both HSE06 and r²SCAN by 0.2, apart from two sites in Si₃N₄. Where we compared them, HSE06's gaps of such cells lay from about 1.5 eV under measured ones (SiO₂ and AlN) to about 1 over (Nb₂O₅), so whether a level near an edge is in a real film's gap isn't settled.", "check_against_measurements": "We found no measured level of an identified defect in an amorphous nitride. In HSE06, eleven vertical levels in amorphous oxides were 0.9 eV from measured absorption, photoemission and detrapping energies (root mean square), which misses our bar of 0.6, though an absorption also has the attraction that these leave out. The error in a change was 1.2 eV, against 2.1 for predicting none. HSE06's thermodynamic levels in two silicate glasses failed against redox potentials in melts: under 80% of pairs were in order, and changes were worse than predicting none. A melt compensates each charge and these cells don't, and the errors follow the defect's charge, by about 1 eV for each unit.", "definitions": "A level is the Fermi level at which two relaxed charges are equal in energy, whatever barrier lies between them. A vertical level keeps the atoms of its first charge, and has no attraction between electron and hole. Each method's edges are its own highest filled and lowest empty levels of the same cell with nothing added. They can be tail states, and they and the film's own traps can lie on the miscoordinated atoms that a fast quench leaves. U is the level at which a charge gains an electron less that at which it loses one. It is given only at sites where every carrier is on or beside the defect, so its mean needn't be the difference of the mean levels. A carrier counts as spread if under about half of it lies in a sphere of 15 atoms' volume. So small a cell can't hold a shallow, hydrogen-like state. A state with no unpaired electron is spin-restricted. Each method has its own state of each charge, which is the lowest that it found, except that one with a spread carrier has to be 0.7 eV lower to count, and one with a carrier trapped elsewhere 0.5 eV. Charges that weren't tried can be lower, as the film itself can trap further carriers. A bond is any contact within 0.45 Å of the covalent radii's sum that no third atom bridges at over 80°. Formation energies have the Fermi level at the method's own valence edge, and exchange atoms with black As and O₂ molecules. They leave out what the glass itself gained, where undoing the defect shows a gain. An atom's spin or share is that in its Voronoi cell.", "charges_tried": ["+1", "0", "−1"], "site": "3 of 6", "place_angstrom": [3.95, 7.26, 8.25], "bonds_of_the_O_that_was_there_in_r2scan": "Si at 1.61, Si at 1.64 Å", "the_host_cells_atoms_by_number_of_bonds_in_r2scan": {"N": {"2": 1, "3": 42, "4": 1}, "O": {"2": 22}, "Si": {"4": 44}}, "structure_before_relaxing_made_from_the_r2scan_host": {"lattice_angstrom": [[10.882, 0.043, 0.028], [0.043, 10.531, -0.112], [0.028, -0.112, 10.928]], "positions_angstrom": {"N1": [3.54, 1.75, 7.59], "N2": [4.37, 1.35, 4.31], "N3": [6.91, 5.54, 5.62], "N4": [8.77, 7.48, 9.7], "N5": [7.25, 0.51, 3.97], "N6": [9.35, 7.92, 1.51], "N7": [2.83, 6.59, 3.69], "N8": [6.58, 8.0, 3.61], "N9": [4.87, 3.47, 5.88], "N10": [1.33, 0.74, 10.61], "N11": [2.66, 8.43, 6.0], "N12": [3.5, 10.51, 1.54], "N13": [9.22, 5.3, 0.28], "N14": [0.47, 10.29, 5.78], "N15": [8.69, 10.05, 10.65], "N16": [6.85, 6.48, 1.31], "N17": [10.92, 7.11, 3.71], "N18": [3.89, 5.09, 1.37], "N19": [2.04, 6.16, 10.32], "N20": [1.95, 9.88, 8.11], "N21": [6.34, 1.31, 6.62], "N22": [5.47, 5.63, 9.98], "N23": [1.88, 7.98, 1.6], "N24": [10.77, 5.55, 8.6], "N25": [2.93, 4.0, 3.85], "N26": [4.69, 7.68, 1.34], "N27": [8.09, 1.67, 8.77], "N28": [4.8, 7.43, 5.56], "N29": [6.72, 2.89, 4.08], "N30": [7.58, 9.65, 8.17], "N31": [2.05, 2.85, 5.73], "N32": [10.25, -0.04, 8.55], "N33": [5.35, 5.42, 3.75], "N34": [8.02, 5.11, 8.52], "N35": [9.54, 5.86, 6.01], "N36": [0.86, 2.49, 1.92], "N37": [0.3, 8.65, 10.29], "N38": [3.69, 9.12, 3.49], "N39": [1.55, 3.73, 10.6], "N40": [7.3, 3.44, 10.73], "N41": [10.88, 4.27, 4.09], "N42": [4.73, 9.72, 7.41], "N43": [5.84, 3.13, 8.7], "N44": [8.96, 3.05, 2.29], "O45": [6.29, 0.71, 10.39], "O46": [0.34, 7.77, 7.07], "O47": [1.95, 0.72, 3.89], "O48": [6.03, 8.27, 9.91], "O49": [2.86, 8.91, 10.51], "O50": [10.34, 1.63, 4.09], "O51": [1.28, 5.48, 6.0], "O52": [9.19, 1.22, 6.46], "O53": [0.64, 2.01, 7.7], "O54": [7.22, 1.41, 1.57], "O55": [8.78, 5.78, 3.1], "O56": [8.95, 8.87, 4.18], "O57": [8.04, 3.49, 6.53], "O58": [10.03, 2.57, 10.71], "O59": [1.28, 5.42, 1.89], "O60": [6.84, 9.31, 5.75], "O61": [6.55, 7.17, 7.9], "O62": [6.74, 9.43, 1.44], "O63": [3.84, 0.51, 9.84], "O64": [0.08, 9.72, 2.98], "O65": [2.2, 4.15, 8.12], "Si66": [9.97, 5.73, 4.25], "Si67": [1.35, 4.88, 9.32], "Si68": [1.69, 7.78, 10.83], "Si69": [1.44, 6.79, 2.74], "Si70": [4.1, 8.18, 6.9], "Si71": [7.39, 8.16, 8.93], "Si72": [6.05, 1.45, 4.75], "Si73": [6.26, 7.97, 1.94], "Si74": [8.14, 5.13, 6.73], "Si75": [8.88, 3.58, 0.58], "Si76": [2.27, 5.05, 0.65], "Si77": [10.57, 2.9, 3.01], "Si78": [2.83, 0.15, 0.1], "Si79": [5.19, 6.1, 0.76], "Si80": [2.08, 2.7, 7.38], "Si81": [3.43, 8.73, 1.81], "Si82": [6.05, 4.27, 4.82], "Si83": [6.04, 6.73, 4.68], "Si84": [7.97, 2.02, 7.12], "Si85": [0.76, 10.09, 9.39], "Si86": [3.78, 5.25, 3.12], "Si87": [1.28, 9.05, 6.69], "Si88": [0.08, 6.16, 6.92], "Si89": [3.43, 7.88, 4.6], "Si90": [3.47, 0.17, 8.29], "Si91": [5.33, 7.04, 9.05], "Si92": [7.73, 2.02, 2.98], "Si93": [10.62, 0.82, 7.11], "Si94": [6.78, 2.12, 9.77], "Si95": [1.5, 4.24, 4.89], "Si96": [6.36, 10.09, 7.05], "Si97": [6.67, 4.49, 9.46], "Si98": [7.17, 0.12, 0.64], "Si99": [3.39, 0.25, 3.37], "Si100": [0.43, 0.3, 4.22], "Si101": [3.54, 2.79, 4.89], "Si102": [10.03, 8.44, 3.06], "Si103": [8.55, 6.32, 1.54], "Si104": [0.7, 2.42, 0.31], "Si105": [5.05, 2.54, 7.3], "Si106": [9.27, 5.8, 9.52], "Si107": [8.68, 0.1, 9.11], "Si108": [9.56, 8.53, 10.86], "Si109": [7.42, 9.37, 4.25], "As110": [3.95, 7.26, 8.25]}}, "gap_in_hse06_ev": 4.23, "gap_in_r2scan_ev": 3.28, "levels": [{"charges": "+1/0", "above_valence_edge_in_hse06_ev": 0.39, "below_conduction_edge_in_hse06_ev": 3.85, "above_valence_edge_in_r2scan_ev": -0.27}, {"charges": "0/−1", "above_valence_edge_in_hse06_ev": 1.68, "below_conduction_edge_in_hse06_ev": 2.55, "above_valence_edge_in_r2scan_ev": 1.06}], "vertical_levels": [{"from_charge": "+1", "to_charge": "0", "above_valence_edge_in_hse06_ev": 2.69, "below_conduction_edge_in_hse06_ev": 1.54}, {"from_charge": "0", "to_charge": "−1", "above_valence_edge_in_hse06_ev": 2.43, "below_conduction_edge_in_hse06_ev": 1.81}, {"from_charge": "−1", "to_charge": "0", "above_valence_edge_in_hse06_ev": 0.95, "below_conduction_edge_in_hse06_ev": 3.29}], "u_by_charge_in_hse06_ev": {"0": 1.29}, "states_in_hse06": [{"charge": "+1", "unpaired_electrons": 0, "carriers": "on or beside the defect", "lowest_of_the_charges_tried_at_fermi_levels": "below 0.39 eV", "formation_energy_in_r2scan_ev": 7.25, "correction_included_in_hse06_ev": 0.45, "bonds_of_the_added_As": "N at 2.14, Si at 2.25, Si at 2.33 Å", "new_bonds_between_anions": ["N28–As110 at 2.14 Å"], "other_minima": [{"uncorrected_energy_over_this_in_hse06_ev": 0.05, "unpaired_electrons": 2, "carriers": "some trapped elsewhere in the film"}], "unpaired_electrons_tried_in_either_method": [0, 2], "starts": {"HSE06": 3, "r²SCAN": 12}, "largest_force_ev_per_angstrom": 0.019, "relaxed_positions_of_atoms_that_moved_over_0.15_angstrom": {"N11": [2.63, 8.7, 5.82], "N28": [4.71, 7.38, 5.68], "O48": [5.99, 8.18, 9.71], "O61": [6.8, 7.13, 7.79], "Si70": [3.94, 8.45, 6.87], "Si91": [5.51, 6.86, 8.82], "As110": [3.88, 6.23, 7.29]}}, {"charge": "0", "unpaired_electrons": 1, "carriers": "on or beside the defect", "lowest_of_the_charges_tried_at_fermi_levels": "above 0.39 eV and below 1.68 eV", "formation_energy_in_r2scan_ev": 6.98, "bonds_of_the_added_As": "Si at 2.23, Si at 2.23 Å", "atoms_with_most_spin": [{"atom": "As110", "spin": 0.66}], "unpaired_electrons_tried_in_either_method": [1], "starts": {"HSE06": 2, "r²SCAN": 12}, "largest_force_ev_per_angstrom": 0.026, "relaxed_positions_of_atoms_that_moved_over_0.15_angstrom": {"N11": [2.68, 8.68, 5.81], "N22": [5.61, 5.59, 10.08], "N38": [3.81, 9.15, 3.38], "Si70": [4.05, 8.31, 6.79], "As110": [3.39, 6.63, 8.12]}}, {"charge": "−1", "unpaired_electrons": 0, "lowest_of_the_charges_tried_at_fermi_levels": "above 1.68 eV", "formation_energy_in_r2scan_ev": 8.04, "correction_included_in_hse06_ev": 0.09, "bonds_of_the_added_As": "Si at 2.15, Si at 2.17 Å", "unpaired_electrons_tried_in_either_method": [0], "starts": {"HSE06": 1, "r²SCAN": 6}, "largest_force_ev_per_angstrom": 0.03, "relaxed_positions_of_atoms_that_moved_over_0.15_angstrom": {"N11": [2.69, 8.66, 5.81], "N19": [1.86, 6.13, 10.48], "N22": [5.6, 5.6, 10.08], "N28": [4.84, 7.57, 5.45], "N38": [3.8, 9.18, 3.35], "O65": [2.08, 4.04, 8.18], "Si89": [3.5, 8.0, 4.5], "As110": [3.33, 6.72, 8.21]}}]}